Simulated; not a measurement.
{"formula": "Zr6CrAl2", "space_group": "P-62m", "property": "magnetic ordering temperature, exchange couplings and magnons", "method": {"name": "r²SCAN linear response, with a classical Monte Carlo", "program": "The DFT code and UppASD 6.0.2"}, "notes": ["The spins are turned slightly, with all the electrons free to relax, and the energy is mapped on E = −Σ J e·e over pairs of unit vectors, so a positive J favours parallel spins.", "The model leaves out anisotropy, which can hold a collinear order against a small gain.", "The Curie–Weiss temperature is much rougher than an ordering temperature, and can have the wrong sign where couplings compete.", "A coupling's neighbours are the number of such pairs that an atom of its first site has, on average.", "An element's sites are numbered as they come in the structure.", "The remaining notes are on the crystal's structure and ground state.", "r²SCAN puts the magnetic metals Cr, Fe and Co too low in energy beside many of their compounds, so one that has been made can seem unstable, most of all where that element is among its competing phases.", "r²SCAN can give a metal moments that are too large, or that the real one lacks, and can choose the wrong order."], "caution": "Some of these results are doubtful; see the notes after them.", "values": {"neel_temperature_K": null, "mean_field_temperature_K": null, "curie_weiss_temperature_K": -498, "model_keeps_the_order": false, "magnon_bandwidth_meV": null, "mean_spins_with_what_they_induce_μB": {"Cr": 1.9}, "chief_couplings": [{"pair": "Cr–Cr", "distance_Å": 3.42, "neighbours": 2, "spins": "opposed", "J_meV": -65.9}, {"pair": "Cr–Cr", "distance_Å": 6.85, "neighbours": 2, "spins": "parallel", "J_meV": 4.3}, {"pair": "Cr–Cr", "distance_Å": 7.98, "neighbours": 6, "spins": "67% opposed", "J_meV": -5.8}, {"pair": "Cr–Cr", "distance_Å": 8.68, "neighbours": 12, "spins": "33% opposed", "J_meV": 4.6}, {"pair": "Cr–Cr", "distance_Å": 10.27, "neighbours": 2, "spins": "opposed", "J_meV": -6.3}, {"pair": "Cr–Cr", "distance_Å": 10.51, "neighbours": 12, "spins": "67% opposed", "J_meV": -1.2}]}, "structure": {"cell": {"a": 7.978, "c": 3.423}, "sites": [["Zr", "3f", 0.3921, 0, 0], ["Zr", "3g", 0.7374, 0, 0.5], ["Cr", "1a", 0, 0, 0], ["Al", "2d", "1/3", "2/3", 0.5]], "relaxed_in": "r²SCAN", "starting_structure": "a calculated one from the Alexandria database"}, "ground_state": {"method": "r²SCAN", "program": "dft", "energy_above_hull_meV_per_atom": 80, "magnetic_order": "antiferromagnetic"}, "notes_on_the_results": {"notes": ["In this calculation it is a metal. The moment on Zr1 (0.56 μB) counts as induced, and not as a spin. Induced moments are by Hirshfeld's partitioning.", "All of one atom's couplings add up to: Cr +184 meV. In such a sum each counts as positive where it favours this order. The model fades them out between 12 and 24 Å, and each sum is of the faded ones, though the chief couplings are given whole. In the model, parallel spins lie 156 meV per spin above this order, with the structure held.", "Cooled in UppASD, the model ends in a spiral or canted state, 15 meV per spin below this order. That gain is 14.1% of the cooled state's energy. In that state the Cr–Cr pairs at 8.68 Å that are opposed in this order have a mean cosine of +0.50, and the Cr–Cr pairs at 8.68 Å that are parallel in this order have a mean cosine of +0.50.", "In a classical Monte Carlo (UppASD) the cooled state orders at 519 K, against 828 K in mean field. Since that state isn't the collinear order that was calculated, neither of its temperatures is given as a value. Couplings from small turns may not hold so far from the calculated order, so they suggest only that turning some spins would lower it.", "The response is on a k-mesh of 256 points, with a smearing of 0.1 eV.", "A metal's distant couplings converge slowly. In our test on 142 metals of up to 16 atoms, by the force theorem, a k-mesh 1.5 times as fine, with the couplings faded out by 36 Å, changed the mean-field temperature by a median 1%. It changed those stiffnesses and magnon speeds that we would give as values by a median 3%, and one in ten by over 14%, and it reversed the order's stability against small turns in 9 of the metals."]}, "run_times": {"this_property": ["r²SCAN single point (18 atoms, 48 k-points, spin-polarised, light settings): 43 s on 4 vCPUs (Intel Xeon).", "r²SCAN single point with exchange couplings (18 atoms, 256 k-points, spin-polarised): 10 min on 60 vCPUs (Intel Xeon).", "UppASD, classical Heisenberg Monte Carlo temperature scan with the model's ground state (2 spins and 314 couplings per cell, supercells of some thousands of spins): 3.8 min on 2 vCPUs (AMD EPYC).", "Together these used 10 vCPU-hours."]}}